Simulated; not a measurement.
{"formula": "Cs2SnI6", "space_group": "Fm-3m", "property": "relaxed structure and ground state", "method": {"name": "r²SCAN", "program": "dft", "spin_orbit_shift_from": {"band gap": "r²SCAN+SOC", "formation energy": "r²SCAN+SOC"}, "in_general": "The crystal is relaxed with density functional theory in a plane-wave PAW code, using r²SCAN, a meta-GGA functional, with spin. DFT starts from a learned potential's guess (PET-MAD or PET-OMat) where that lies near the starting structure, and from the starting structure too where the guess goes far. A few collinear magnetic orders are tried wherever a moment survives, and the relaxation keeps the starting symmetry unless such an order lowers it. All this is at 0 K, for perfectly ordered crystals, without zero-point energy, spin–orbit coupling, a Hubbard U or long-range dispersion forces."}, "values": {"volume_Å3_per_atom": 46.1, "density_g_per_cm3": 4.59, "formation_energy_eV_per_atom": -1.076, "cohesive_energy_eV_per_atom": 2.43, "band_gap_eV": 0.46, "least_direct_gap_eV": 0.46, "formation_energy_with_spin_orbit_eV_per_atom": -1.072, "band_gap_with_spin_orbit_eV": 0.36, "magnetic_order": "none"}, "structure": {"cell": {"a": 11.839}, "sites": [["Cs", "8c", 0.25, 0.25, 0.25], ["Sn", "4a", 0, 0, 0], ["I", "24e", 0.2437, 0, 0]], "relaxed_in": "r²SCAN", "starting_structure": "a measured one from the Crystallography Open Database", "before_relaxation": {"space_group": "Fm-3m", "cell": {"a": 11.628}, "sites": [["Cs", "8c", 0.25, 0.25, 0.25], ["Sn", "4a", 0, 0, 0], ["I", "24e", 0.2454, 0, 0]]}}, "measured": ["Measured at an unlisted temperature: a = 11.628 Å (Stoumpos et al., Inorganic Chemistry, 2013; COD 4335642). The relaxed volume is 5.5% larger. In the measured cell, the relaxed fractional coordinates put every atom within 0.02 Å of its measured place."], "notes_on_the_results": {"notes": ["Relaxed Cs₂SnI₆: space group Fm-3m, 9 atoms in the primitive cell, 46.10 Å³ per atom, 4.59 g/cm³", "Neighbours: Cs has 12 I at 4.19 Å [CsI₁₂ cuboctahedron]. Sn has 6 I at 2.88 Å [SnI₆ octahedron]. I has 1 Sn at 2.88 Å and 4 Cs at 4.19 Å.", "Formation energy: −1.076 eV per atom, from bcc Cs (space group Im-3m), grey Sn (space group Fd-3m) and solid I₂ (space group Cmce).", "Magnetism: no moments survive from a start with parallel spins.", "Band gap (r²SCAN): 0.46 eV, direct, at Γ.", "Band gap in r²SCAN, with spin–orbit coupling: 0.36 eV, against 0.46 eV without it. With it the gap is direct, or nearly so. That change is small, as is the mean one in the direct gaps, so these bands are taken not to be inverted by it.", "In r²SCAN the coupling raises the formation energy by 0.004 eV per atom, to −1.072."]}, "run_times": {"this_calculation": ["r²SCAN single point, 2 runs (9 atoms, 3×3×3 k-mesh): 4 s and 9 s (spin-polarised) on 4 vCPUs.", "r²SCAN relaxation, 2 runs (9 atoms): 12 s (5×5×5 k-mesh, 2 steps) and 16 s (4×4×4 k-mesh, 6 steps) on 4 vCPUs (Intel Xeon).", "r²SCAN single point with band energies, 2 runs (9 atoms, 4×4×4 k-mesh): 7 s (bands at 2 k-points) and 16 s (bands at 32 k-points) on 4 vCPUs (Intel Xeon).", "r²SCAN+SOC single point with band energies (9 atoms, 3×3×3 k-mesh, bands at 6 k-points): 12 s on 4 vCPUs (AMD EPYC).", "r²SCAN+SOC single point with band energies (9 atoms, 3×3×3 k-mesh, with a search for the band edges over many further k-points): 10 s on 16 vCPUs (Intel Xeon).", "Together these used 7.7 vCPU-minutes."]}}